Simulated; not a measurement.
{"formula": "RbNaS", "space_group": "P4/nmm", "property": "point defect", "of": {"defect": "Rb on Na's site"}, "method": {"name": "r²SCAN+rVV10 supercell at one k-point, searched from several starting structures in PBEsol, corrected for its size, and set against HSE06's band edges", "program": "VASP 6.6.1, with our DFT code for the band edges and the permittivity, and pydefect 0.10.1 for the correction"}, "notes": ["Charges from +2 to −2 were calculated, in a supercell of 48 atoms whose images lie 12.0 Å apart. There, at one mean-value k-point, away from Γ, VASP relaxed 17 defect structures with PBEsol, and then, with r²SCAN+rVV10, the best at each charge that the defect held. A relaxation stops, often at its first step in the second functional, once it is predicted to gain under 4 meV more in the first or 8 meV in the second, and that gain is counted. One that runs out of steps may have up to 50 meV left. The size correction (after Kumagai and Oba) uses a static permittivity of 6.9 to 7.6 by axis.", "An electron that might trap itself beside it wasn't sought. Only the nearest neighbours are listed, so longer bonds may be left out. HSE06 often makes so wide a gap too narrow, by a few tenths of an eV or, in the widest, by over 2 eV, so levels may lie further from one edge or both than is given, and one just inside the true gap may be missed. The edges' error also passes into the formation energies of charged states, and of those with a shallow or localised carrier.", "The remaining notes are on the crystal's structure and ground state.", "The gap in r²SCAN+rVV10 is typically 20 to 30% too narrow, by our tests."], "caution": "Some of these results are doubtful; see the notes after them.", "structure": {"origin_choice": 2, "cell": {"a": 4.664, "c": 7.508}, "sites": [["Rb", "2c", 0.25, 0.25, 0.3509], ["Na", "2a", 0.75, 0.25, 0], ["S", "2c", 0.25, 0.25, 0.7943]], "relaxed_in": "r²SCAN+rVV10", "starting_structure": "a measured one from the Crystallography Open Database"}, "values": {"host_band_gap_eV": 3.46, "stable_charges": [0], "transition_levels": [], "formation_energy_with_fermi_level_at_valence_band_top_eV": {"0": 0.84}, "formation_energy_with_fermi_level_in_mid_gap_eV": 0.84, "growth_for_these_energies": {"favours_the_defect": "most", "chemical_potentials_from_elements_at_0_K_eV": {"Rb": 0.0, "Na": -0.21}, "in_equilibrium_with": ["solid Rb₂S from the Materials Project"]}, "opposite_growth": {"chemical_potentials_from_elements_at_0_K_eV": {"Rb": -0.08, "Na": 0.0}, "in_equilibrium_with": ["solid Na₂S from the Materials Project"], "adds_to_formation_energy_eV": 0.28}}, "ground_state": {"method": "r²SCAN+rVV10", "program": "our DFT code", "energy_above_hull_meV_per_atom": 0, "magnetic_order": "none"}, "notes_on_the_results": {"notes": ["Aligned by the mean electrostatic potential, HSE06's valence-band top lies 0.41 eV below r²SCAN+rVV10's, and its conduction-band bottom 0.08 eV above r²SCAN+rVV10's, whose gap is 2.98 eV with the supercell's settings. Unless it is said below, a deep level stays put while those edges move, so its depth changes by that edge's shift.", "At a charge of 0, it has 4 S at 3.06 Å, 4 Na at 3.34 Å and 4 Rb at 3.59 Å, where Na had 4 S at 2.80 Å, 4 Na at 3.30 Å and 4 Rb at 3.52 Å. At a charge of +1 the defect has the localised hole. It is shared by two S, which close from 4.47 to 4.09 Å and hold 51% and 27% of its orbital.", "The following capture's numbers are only for information, and aren't settled, since the energy of one of its two charges isn't. At a charge of +1 the defect can capture an electron from the conduction-band bottom, which frees 3.15 eV. The atoms then move, by 4.2 amu^½ Å in mass-weighted distance, and give 0.54 eV to phonons, so the emission peaks at 2.60 eV. Of that relaxation, 0.26 eV is the correction for the cell's size, mostly for the ions' polarisation beyond it. The motion and its forces are only those within the cell. By the forces that set off that motion, the phonons' mean energy is 20 meV, and so the Huang–Rhys factor is 28. That makes the band 0.24 eV wide at half its height in the cold, and 0.40 eV at 300 K. The two states' parabolas cross 3.1 eV up, which is the classical barrier to capture without light. Any error in HSE06's gap passes into these energies.", "A hole traps itself beside it by 0.32 eV, and in the perfect crystal by 0.19 eV, so the defect hardly binds it, and the energy and levels at a charge of +1 aren't counted.", "These numbers aren't settled, and are only for information. With the Fermi level at the valence-band top, the formation energy came out at 2.35 eV at a charge of +2 and 0.52 eV at +1. A localised carrier's energy is from an orbital of the distorted cell without it, and moves with its band edge from r²SCAN to HSE06. Counted from the valence-band top, the runs put the level (+1/0) at 0.32 eV.", "The remaining notes are on the crystal's structure and ground state.", "Learned potentials relaxed some other structures of this formula and put them higher, and DFT didn't calculate them, so one may still be lower."], "on_the_method": {"known_error": "This sort of defect wasn't checked systematically, but donors' levels deeper than 0.1 eV were 0.4 eV from measured ones on average, and anion vacancies' 0.6 eV; formation energies were 0.5 eV off for Schottky and Frenkel pairs, nearly all in halides, and a like calculation of neutral oxygen vacancies was 0.8 eV off."}}, "run_times": {"this_property": ["Our DFT code, r²SCAN single point, 2 runs (6 atoms): 6 s (75 k-points) and 9 s (256 k-points) on 4 vCPUs (AMD EPYC).", "Our DFT code, r²SCAN single point with band energies, 3 runs (6 atoms, 75 k-points): from 4 s (bands at 5 k-points) to 10 s (bands at 63 k-points) on 4 vCPUs (AMD EPYC), summing to 22 s.", "Our DFT code, HSE06 single point (6 atoms, 32 k-points): 8 s on 16 vCPUs (Intel Xeon).", "Our DFT code, r²SCAN single point with band energies (6 atoms, 128 k-points, bands at 4 k-points): 5 s on 4 vCPUs (Intel Xeon).", "Our DFT code, r²SCAN DFPT Γ-point phonons, permittivity and Born charges with their ground state (6 atoms, 75 k-points, further k-points of its own for the field's response): 22 s on 4 vCPUs (Intel Xeon).", "pydefect, finite-size charge corrections, 16 runs: 2 to 3 s each on 4 vCPUs (AMD EPYC), summing to 38 s.", "Its runs, timed or not, include those on the perfect crystal, and any on an element, but not those behind its hull of competing phases."]}}